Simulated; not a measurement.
{"step": "CHCHCCC* → C2H2* + CCC*", "face": "CoSi₂(110)", "about": "Part of a network of reactions for the thermal atomic layer deposition of CoSi2 on itself. The slab was cut from the crystal at rev-vdW-DF2's lattice (a = 5.349 Å), and is 7.6 Å thick, with its lowest 60% of atoms held and Co and Si outermost. In rev-vdW-DF2 its surface energy is 16% above that of the lowest face that was tried, (111), at chemical potentials midway between those of the film's equilibria with its two neighbouring solids. In rev-vdW-DF2's tests of this slab with Cl, CO and an adatom, a finer k-mesh than the energies' moved an energy of adsorption by up to 0.03 eV (1.8%), a wider cell (where the site was the same) by 0.02 eV (1.3%), and more held layers by 0.03 eV (1.8%), where the percentages are of those energies' mean size.", "method": "Plane-wave PAW DFT in our DFT code. rev-vdW-DF2 made the structures and vibrations, from starts that learned potentials proposed, and r²SCAN+rVV10, optB88-vdW and RPBE are single points on those structures. optB88-vdW is close kin to rev-vdW-DF2, so their agreement shows little, and RPBE has no dispersion, so it binds large fragments too weakly. A star marks what is adsorbed. Each fragment is alone in its cell on a clean face, where a film that grows is crowded and rough. Energies are electronic, with no zero-point energy unless they say so. The slab is Co30Si60, with its lowest 54 atoms held, in a cell of 1.21 nm² by 25 Å, with a dipole correction. Its k-mesh is 2×2 shifted for structures and 3×3 shifted for energies, which are extrapolated from a Gaussian smearing of 0.2 eV. Each energy had a search for lower electronic states. rev-vdW-DF2's also tested for a magnet, and the other methods have spin only where it found one. Wavenumbers are with the slab held still, so by the reduced mass the stretch of a bond to one of its atoms is too low, by up to about half where that atom is much the lighter. Reactants and products are each at their lowest found, and apart, from runs that aren't among those timed here. Atoms count as bonded within 1.22 times the sum of their covalent radii plus 0.1 Å, and hollows of different stacking aren't told apart.", "search": "The learned potential PET-MAD began 18 scans and 40 guesses with the bonds half made, and refined the lowest, which it also tried at 24 other places. Another learned potential climbed from 32 copies of the lowest tops. DFT tried 2 of the lowest paths, and a lower one may exist. Moves between sites and conformers are taken to be faster than the step. One calculator jumped between all these structures, which is the likely cause of any warning on its trajectory's energy.", "known_errors": ["Against 15 barriers of small molecules on Ru, Rh, Ir and NiAl, derived from measurements (three are those of functionals that match molecular beams, one of them RPBE), the mean absolute error was 0.41 eV (46% of the mean size) in rev-vdW-DF2, 0.50 (55%) in r²SCAN+rVV10, 0.35 (39%) in optB88-vdW and 0.16 (18%) in RPBE. On average rev-vdW-DF2 put the 7 from the gas 0.56 eV (77%) too low, the 5 splittings on the surface 0.29 eV (31%) too low and the 3 recombinations 0.28 eV (22%) too high. In rev-vdW-DF2, 29 differences between them of over 0.2 eV (0.87 on average) were 58% off, and 86% had the right sign. So rev-vdW-DF2 missed our pass mark (0.2 eV and 25%, with differences under 50% off and 85% right in sign). RPBE met it. Trends between faces are barely tested. No measured case had a halogen, a precursor or a large ligand, or was on Mo or a silicide.", "A random 162 steps were searched again on PET-MAD alone, about three times as hard and from another seed. In rev-vdW-DF2 its top was over 0.1 eV lower (about 14% of a typical barrier) in 24, and that much higher in 11. Only 10 of the lower ones were converged saddles that lead to the products, and those were at most 0.5 eV lower.", "As a test of the program alone, VASP made r²SCAN+rVV10 single points on the same structures for 1099 steps of smaller fragments without spin. Its barriers differed from our DFT code's by a mean 0.004 eV (0.6% of their mean size), and by at most 0.03."], "outcome": "The top is a saddle that was converged on DFT's forces, with a negative curvature along its mode. DFT relaxations from its two sides gave the structures before and after it. Those could stop at 0.05 eV/Å, so either may be a shelf and no true minimum.", "top_above_the_reactants_eV": {"rev-vdW-DF2": 2.05, "r²SCAN+rVV10": 2.15, "optB88-vdW": 2.08, "RPBE": 2.01, "range": "0.14 eV, 7% of their mean size (0.10 eV without RPBE)"}, "reaction_energy_eV": {"rev-vdW-DF2": 1.1, "r²SCAN+rVV10": 1.05, "optB88-vdW": 1.1, "RPBE": 1.11, "range": "0.06 eV, 6% of their mean size (0.05 eV without RPBE)", "signs": "agree"}, "rates": {"about": "By transition-state theory, at kT/h over the highest in free energy of the top and the two sides, with no tunnelling, diffusion or count of equivalent paths. Where two fragments meet, a constant is per site, and is to be multiplied by both coverages. The adsorbate's atoms vibrate harmonically on a rigid slab, with imaginary modes and those under 50 cm⁻¹ raised to that, which understates the entropy of what is loosely bound.", "°C": [200, 300, 400], "forward": {"rev-vdW-DF2_zero_point_change_to_the_top_eV": -0.11, "rev-vdW-DF2_prefactor_over_the_top_at_300_°C_per_s": "1.0e+13", "log10_rate_constant_per_s": {"rev-vdW-DF2": [-7.8, -4.1, -1.5], "r²SCAN+rVV10": [-8.8, -5.0, -2.2], "optB88-vdW": [-8.1, -4.4, -1.7], "RPBE": [-7.4, -3.7, -1.2], "range": [1.4, 1.3, 1.0], "range_without_RPBE": [1.0, 0.9, 0.7]}}, "backward": {"rev-vdW-DF2_zero_point_change_to_the_top_eV": -0.04, "rev-vdW-DF2_prefactor_over_the_top_at_300_°C_per_s": "7.5e+12", "log10_rate_constant_per_s": {"rev-vdW-DF2": [3.1, 4.8, 6.1], "r²SCAN+rVV10": [1.5, 3.5, 4.9], "optB88-vdW": [2.8, 4.6, 5.8], "RPBE": [3.7, 5.3, 6.5], "range": [2.2, 1.8, 1.6], "range_without_RPBE": [1.6, 1.3, 1.2]}}}, "in_rev-vdW-DF2": {"apart": {"CHCHCCC*": "C to 1 Co and 1 Si (×3); C to 1 Co", "C2H2*": "C to 1 Co and 1 Si (×2)", "CCC*": "C to 1 Co and 1 Si (×2)"}, "along_the_path": {"before": {"eV_against_the_top_on_the_structures_mesh": -1.02, "parting_C3–C4_Å": 1.46, "bonded": "C to 1 Co and 1 Si (×3)"}, "top": {"eV_against_the_top_on_the_structures_mesh": 0.0, "parting_C3–C4_Å": 2.19, "bonded": "C to 1 Co and 1 Si (×4)"}, "after": {"eV_against_the_top_on_the_structures_mesh": -0.68, "parting_C3–C4_Å": 3.41, "bonded": "C to 1 Co and 1 Si (×4)"}}, "at_the_top": {"bonds_to_the_slab_Å": {"C1–Co(s)": [1.88], "C1–Si(s)": [1.99], "C3–Si(s)": [1.91], "C3–Co(s)": [1.91], "C4–Co(s)": [2.03], "C4–Si(s)": [2.04], "C6–Si(s)": [1.9], "C6–Co(s)": [2.02]}, "own_bonds_Å": {"C1–C2": 1.3, "C2–C3": 1.34, "C4–H5": 1.09, "C4–C6": 1.41, "C6–H7": 1.09}, "bader_charge_e": -2.79, "bader_charges_e": {"C1": -0.67, "C2": -0.32, "C3": -0.65, "C4": -0.54, "H5": 0.08, "C6": -0.77, "H7": 0.07}, "work_function_eV": {"clean": 5.09, "with_it": 4.97}, "d_band_centre_of_the_bonded_atoms_when_clean_eV": -1.17, "largest_move_of_a_slab_atom_Å": 0.23, "wavenumbers_cm-1": "261i 217 242 319 325 378 413 431 471 495 529 614 729 835 948 1118 1178 1195 1673 3057 3080", "structure_Å": "C1 0.00 0.00 1.23; C2 1.15 0.57 1.45; C3 2.35 1.15 1.27; C4 2.30 3.31 1.63; H5 1.58 3.43 2.45; C6 3.60 3.85 1.56; H7 4.05 4.46 2.35; Co(s) -1.19 -0.97 0.14; Si(s) -0.74 1.34 -0.05; Co(s) 3.76 0.85 0.01; Si(s) 1.95 2.37 -0.14; Co(s) 2.46 4.58 0.06; Si(s) 4.53 3.06 0.11"}}, "run_times": ["a search for a fragment's poses with the learned potential PET-MAD (97 atoms): 880 s on 16 vCPUs (AMD EPYC).", "a search for a step's saddles with the learned potential PET-MAD (97 atoms): 1,210 s on 16 vCPUs (AMD EPYC).", "rev-vdW-DF2 search for a saddle and its ends in our DFT code, with the learned potential PET-MAD choosing the steps (97 atoms): 1,489 s on 16 vCPUs (Intel Xeon).", "rev-vdW-DF2 relaxation of a slab in our DFT code (90 atoms): 25 s on 16 vCPUs (AMD EPYC).", "rev-vdW-DF2 single point on a slab in our DFT code, with a search for lower electronic states, 3 runs (90 to 97 atoms): 59 to 470 s each on 16 vCPUs (AMD EPYC, Intel Xeon).", "r²SCAN+rVV10 single point on a slab in our DFT code, with a search for lower electronic states, 2 runs (90 to 97 atoms): 132 to 183 s each on 16 vCPUs (AMD EPYC, Intel Xeon).", "optB88-vdW single point on a slab in our DFT code, with a search for lower electronic states, 2 runs (90 to 97 atoms): 46 to 154 s each on 16 vCPUs (AMD EPYC, Intel Xeon).", "RPBE single point on a slab in our DFT code, with a search for lower electronic states, 2 runs (90 to 97 atoms): 38 to 43 s each on 16 vCPUs (AMD EPYC).", "searches for saddles and their ends with a learned potential, and not DFT (97 atoms): 21 s on one shared H100.", "rev-vdW-DF2 force constants of an adsorbate by finite differences in our DFT code, 2 runs (97 atoms): 468 to 917 s each on 16 vCPUs (Intel Xeon)."]}